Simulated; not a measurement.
{"formula": "Mg2MnIn3S8", "space_group": "C2/m", "property": "magnetic ground state among collinear orders", "method": {"name": "r²SCAN", "program": "dft", "known_error": "On metals of V to Ni other than oxides and halides in our tests, it told rightly whether a magnet has a net moment or is an antiferromagnet in 82 of 96, made strong magnets' net moments 14% too large on average, and gave moments to 13 of 22 that have no magnetic order. Its competing phases and elements may have used any of our builds. Put on one zero, their energies agreed within 0.13 meV per atom in nine of ten, but about one magnetic run in fifty ended in another state."}, "notes": ["The moments are spins alone, and a site's is that within a sphere whose radius is about 0.4 of its atom's shortest bond.", "A label such as S3 counts that element's sites, in the structure's order.", "The polarisation is averaged over about 0.1 eV.", "r²SCAN can give a metal moments that are too large, or that the real one lacks, and can choose the wrong order."], "caution": "Some of these results are doubtful; see the notes after them.", "values": {"magnetic_order": "ferromagnetic", "kind_of_order_is_decided_in_this_method": true, "net_moment_μB_per_formula_unit": 4.0, "magnetisation_T": 0.15, "site_moments_μB": {"Mn": 3.78, "S3": -0.05}, "spin_polarisation_at_fermi_level_percent": 100, "whole_band_gap_of_the_insulating_spin_eV": 1.83, "list_of_orders": [{"order": "parallel spins", "energy_meV_per_magnetic_atom": 0}, {"order": "spins opposed in 1/6 of the Mn–Mn pairs at 7.52 Å", "energy_meV_per_magnetic_atom": 18.4}, {"order": "spins opposed in 1/3 of the Mn–Mn pairs at 7.52 Å", "energy_meV_per_magnetic_atom": 33}, {"order": "spins opposed in all of the Mn–Mn pairs at 7.52 Å", "energy_meV_per_magnetic_atom": 73}]}, "structure": {"cell": {"a": 13.19, "b": 7.498, "c": 7.427, "beta": 123.8}, "sites": [["Mg", "4i", 0.3783, 0, 0.6306], ["Mn", "2a", 0, 0, 0], ["In", "2c", 0, 0, 0.5], ["In", "4e", 0.25, 0.25, 0], ["S", "4i", 0.2381, 0, 0.7475], ["S", "4i", 0.2465, 0, 0.2358], ["S", "8j", 0.0073, 0.2274, 0.776]], "relaxed_in": "r²SCAN", "starting_structure": "a calculated one from the Materials Project"}, "ground_state": {"method": "r²SCAN", "program": "dft", "energy_above_hull_meV_per_atom": 32}, "notes_on_the_results": {"notes": ["By their coarse meshes of k-points, the list's energies can be several meV off.", "The crystal's relaxation began in space group R-3m with 14 atoms in the primitive cell, and didn't keep that symmetry.", "This is the lowest state found from seven collinear starts. The list's distances and energies, per Mn, are from rougher runs with fewer k-points, on the structure to which parallel spins first relaxed. With the two compared states relaxed and with the full k-points, the best other state (spins opposed in 1/3 of the pairs at 7.52 Å) lies 8.5 meV per Mn higher. The list leaves out further states, from +89 up.", "Parallel spins gain 18.7 meV per Mn on leaving the crystal's symmetry, under which the electrons share a degenerate level's orbitals equally. That comes from filling some of those orbitals rather than others, together with the distortion, and mostly from the filling if the atoms hardly move.", "It is a half-metal, with its gap in the minority spin.", "The ground state's bands, in r²SCAN, touch or overlap only slightly, and that functional can close a real gap."]}}